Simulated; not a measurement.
{"formula": "Mg3Ti2O7", "space_group": "Cmc2_1", "property": "dielectric response", "method": {"name": "r²SCAN perturbation theory, at 0 K", "program": "dft", "known_error": "In our tests against measurements, in r²SCAN, electronic permittivities under 5, in transition metals' compounds, were typically 10% off (4 crystals), and static ones over 40 were from 6 to 130% too high, the largest worst (8, mostly measured at room temperature)."}, "notes": ["The indices and the reflectance, at normal incidence, hold well below the gap and above the vibrations, and the polarisability is by Clausius and Mossotti's relation. A single permittivity is a mean over directions, and the single index and the reflectance follow from the mean electronic permittivity. The principal indices are listed lowest first, and the birefringence is their spread.", "Tensors have x along a and y in the plane of a and b, and a Born tensor is that of the atom at its site's listed position, with a row for each direction of the field. An element's sites are numbered in the structure's order.", "The listed frequencies are harmonic, at Γ and transverse, with each degenerate set given once. Stability away from Γ wasn't calculated.", "The static permittivity is for a cell that keeps its shape, so it leaves out any part from a piezoelectric strain.", "The remaining notes are on the crystal's structure and ground state.", "In a wide-gap oxide of Ti, V, Nb, Ta, Mo or W, the gap in r²SCAN is typically 0 to 15% below the measured edge of absorption, by our tests."], "structure": {"cell": {"a": 17.729, "b": 5.131, "c": 5.316}, "sites": [["Mg", "4a", 0, 0.2411, 0], ["Mg", "8b", 0.1945, 0.2566, 0.1171], ["Ti", "8b", 0.1061, 0.2579, 0.5587], ["O", "4a", 0, 0.1358, 0.6073], ["O", "8b", 0.0798, 0.422, 0.2179], ["O", "8b", 0.1324, 0.0626, 0.8476], ["O", "8b", 0.2062, 0.3721, 0.4913]], "relaxed_in": "r²SCAN", "starting_structure": "a calculated one from the Alexandria database"}, "values": {"static_permittivity": 44.9, "electronic_permittivity": 4.68, "ionic_permittivity": 40.2, "refractive_index": 2.16, "principal_refractive_indices": [2.124, 2.177, 2.191], "birefringence": 0.067, "reflectance_below_the_gap": 0.135, "electronic_polarisability_Å3_per_formula_unit": 15.9, "static_permittivity_tensor": [[42.9, 0, 0], [0, 53.0, 0], [0, 0, 38.8]], "electronic_permittivity_tensor": [[4.51, 0, 0], [0, 4.8, 0], [0, 0, 4.74]], "born_charges_e": [{"site": "Mg1", "mean": 2.1, "tensor": [[1.99, 0, 0], [0, 2.16, 0.17], [0, 0.18, 2.15]]}, {"site": "Mg2", "mean": 2.17, "tensor": [[2.42, -0.35, -0.21], [-0.04, 2.06, -0.13], [0.16, 0.21, 2.04]]}, {"site": "Ti", "mean": 5.75, "tensor": [[5.19, 0.58, -0.52], [-0.79, 6.13, -0.87], [-0.13, 0.53, 5.93]]}, {"site": "O1", "mean": -2.57, "tensor": [[-4.08, 0, 0], [0, -1.95, 0.12], [0, -0.19, -1.68]]}, {"site": "O2", "mean": -2.58, "tensor": [[-1.52, -0.17, 0], [-0.13, -3.2, 1.23], [-0.04, 1.31, -3.03]]}, {"site": "O3", "mean": -2.74, "tensor": [[-1.62, 0.06, -0.15], [0.08, -3.24, 1.47], [-0.26, 1.47, -3.37]]}, {"site": "O4", "mean": -2.36, "tensor": [[-3.41, -0.41, 0.33], [-0.33, -1.87, 0.09], [0.22, -0.09, -1.8]]}], "infrared_active_frequencies_cm-1": [71, 121, 153, 170, 173, 188, 220, 222, 224, 229, 236, 246, 266, 270, 290, 296, 302, 304, 305, 328, 332, 342, 358, 358, 360, 371, 401, 404, 415, 421, 424, 425, 436, 441, 445, 457, 491, 493, 510, 519, 525, 528, 538, 546, 566, 575, 599, 605, 615, 726, 736, 769], "permittivity_that_each_adds": [7.15, 1.99, 0.57, 11.8, 0.29, 0.15, 5.03, 0.43, 1.16, 0.66, 1.62, 0.32, 1.29, 0.21, 0.03, 0.03, 0.01, 0.05, 0.46, 2.34, 0.03, 0.0, 0.0, 0.02, 0.33, 0.0, 1.11, 0.43, 0.01, 0.02, 0.91, 0.0, 0.0, 0.31, 0.06, 0.11, 0.11, 0.12, 0.0, 0.01, 0.37, 0.05, 0.19, 0.0, 0.13, 0.15, 0.05, 0.02, 0.05, 0.0, 0.01, 0.0], "other_optical_frequencies_cm-1": [116, 185, 188, 203, 241, 257, 331, 363, 385, 407, 442, 480, 503, 511, 557, 573, 776], "highest_polar_longitudinal_frequency_cm-1": 797}, "ground_state": {"method": "r²SCAN", "program": "dft", "energy_above_hull_meV_per_atom": 72, "magnetic_order": "none"}, "notes_on_the_results": {"notes": ["Of the 40.2 that the ions add to the mean permittivity, 11.8 comes from the vibration at 170 cm⁻¹ (kinetic energy 64% Ti and 30% O), 7.15 from that at 71 cm⁻¹ (66% O, 23% Mg and 12% Ti) and 5.03 from that at 220 cm⁻¹ (44% Ti, 38% O and 18% Mg). The polar vibrations' mean frequency, weighted by what each adds and taken over inverse squares, is 134 cm⁻¹.", "The lowest optical vibration's kinetic energy is 66% O, 23% Mg and 12% Ti, and the highest one's 99% O."]}, "run_times": {"this_property": ["r²SCAN DFPT Γ-point phonons, permittivity and Born charges with their ground state (24 atoms, 36 k-points, further k-points of its own for the field's response): 60 s on 16 vCPUs (AMD EPYC).", "r²SCAN DFPT Γ-point phonons with their ground state (24 atoms, 189 k-points): 2.1 min on 16 vCPUs (AMD EPYC).", "Together these used 49 vCPU-minutes."]}}